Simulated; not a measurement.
{"formula": "YCoC", "space_group": "P4_2/mmc", "property": "electric field gradients and quadrupole couplings", "method": {"name": "r²SCAN", "program": "dft", "known_error": "In our tests on 74 crystals, none a known magnet or with a U, 83 quadrupole couplings lay typically 10% from the measured ones, but small ones can be far off, and in four salts with nearly degenerate d orbitals Fe's Mössbauer splittings were mostly 1.6 to 3 times too large."}, "notes": ["The gradients are for atoms at rest. Vzz is the tensor's principal value of largest size. A coupling is the size of eQVzz/h, for the isotope's tabulated quadrupole moment Q (Stone, IAEA, INDC(NDS)-0833, 2021).", "The gradients are those of the magnetic state, whose order, uneven filling of the orbitals or slight distortion can give a site a gradient or an asymmetry that the structure's symmetry forbids. Where it makes a site's atoms differ, the largest is given. An NQR line leaves out the hyperfine field of that order, which would split it.", "The remaining notes are on the crystal's structure and ground state.", "r²SCAN can give a metal moments that are too large, or that the real one lacks, and can choose the wrong order."], "caution": "Some of these results are doubtful; see the notes after them.", "structure": {"cell": {"a": 3.632, "c": 6.946}, "sites": [["Y", "2e", 0, 0, 0.25], ["Co", "2b", 0.5, 0.5, 0], ["C", "2c", 0, 0.5, 0]], "relaxed_in": "r²SCAN", "starting_structure": "a calculated one from the Materials Project"}, "values": {"sites": {"Y": {"Vzz_1e21_V_per_m2": -4.45, "asymmetry": 0.07}, "Co": {"Vzz_1e21_V_per_m2": -11.8, "asymmetry": 0.08, "Vzz_axis": "at right angles to c (towards a neighbouring C)", "isotope": "59Co", "quadrupole_coupling_size_MHz": 120, "highest_NQR_line_MHz": 25.7}, "C": {"Vzz_1e21_V_per_m2": -2.65, "asymmetry": 0.04}}}, "ground_state": {"method": "r²SCAN", "program": "dft", "energy_above_hull_meV_per_atom": 0, "magnetic_order": "antiferromagnetic"}, "notes_on_the_results": {"notes": ["By Löwdin's projections, Co's d orbitals hold 7.65 electrons, and dxy + dx²−y² − (dxz + dyz)/2 − dz² is +0.40, with z along the axis of Vzz. These counts move charge from anions to cations, so they compare only between sites with like neighbours, and to about 0.03 electron. A positive imbalance makes Vzz more positive, but uneven p orbitals, which aren't counted, often outweigh it.", "At Y and C, a coarser mesh of k-points may change the gradient by up to a quarter, or by 0.04 × 10²¹ V/m² where it is small."]}, "run_times": {"this_property": ["r²SCAN single point with electric field gradients, 2 runs (24 atoms, spin-polarised): 19 s (245 k-points) and 34 s (600 k-points) on 16 vCPUs (AMD EPYC).", "r²SCAN single point (24 atoms, 245 k-points, spin-polarised): 16 s on 16 vCPUs (AMD EPYC).", "Together these used 18 vCPU-minutes."]}}